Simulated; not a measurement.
{"material": "amorphous SiO₂/largely crystalline HfO₂ with an oxide layer of 75% Sc and 25% Ti", "family": "dipole layers between amorphous silica and largely crystalline hafnia", "design": {"dopant": "Ti", "codopant": "Sc", "share": 75}, "added_cations_1e14_per_cm2": {"Sc": 5.44, "Ti": 1.81}, "method": "Learned potentials made this structure. NEP89 quenched the two films, and PET-MAD relaxed them, and then, with every mass set to 25 u, melted the middle of the stack at 5000 K, held it at 3200 K for 4.5 ps, cooled it to 1400 K in 9 ps and then to 100 K, and relaxed it. r²SCAN at 500 eV (PAW, Γ point, dipole correction) then relaxed it for up to 12 steps, towards 0.12 eV/Å. Atoms tagged 0 stayed where the potentials put them, and those tagged 2 moved as one body. The undoped stacks' and crystalline oxides' values were calculated beforehand in the DFT code, with the same PAW files. A threshold shift is the vacuum step of a blank, which is the same stack with a layer of HfO₂, less this stack's.", "check_against_measurements": "This method missed its check: for six elements, differences between mean shifts were 0.32 V off, where 0.25 was allowed and predicting no change gives 0.44. That supports a large change's direction, and not its size. The other quantities are unchecked. Measured with Sc alone, in other stacks: −0.05 V for a whole film of its oxide, with fixed charge taken out (Adachi et al., ECS Transactions 11(4), 157, 2007). Measured with Ti alone, in other stacks: about +0.25 V for 1 nm of its oxide (Maeng et al., Applied Physics Letters 96, 082905, 2010).", "limits": "There is no silicon channel, gate metal or fixed charge, and the layer was put at the interface by hand. The potentials have no explicit long-range electrostatics. PET-MAD's energies favour large dipoles more than r²SCAN's do, so it probably exaggerates differences between layers. The slab's free faces can set its gap. The melt's height is fixed by an assumed volume for each oxide, which the added thickness mostly repeats.", "note": "This is one small glass. Its step scatters from glass to glass by 0.6 to 1.2 V, depending on the layer, so only the mean of many is a prediction. A state's shares are as the DFT code divides it among the atoms, and another division would give other shares.", "zero_of_the_shifts": "The blank only adds HfO₂ to HfO₂, which should shift nothing, yet its vacuum step lies 0.26 ± 0.05 V from that of the stack with no layer, for an unknown cause. So the zero of these shifts is unsure by about that much, and those from the blank were mostly more negative than the measured ones. This layer's mean shift is negative from the blank and positive from the stack with no layer, so the calculation doesn't show which way it moves a threshold.", "threshold_shift_of_all_cells_V": {"mean": -0.134, "standard_error": 0.06, "cells": 128, "mean_from_the_stack_with_no_layer": 0.131}, "r2SCAN": {"vacuum_step_hafnia_less_silica_eV": -0.783, "slab_gap_eV": 3.632, "highest_filled_state_shares": {"O": 0.95, "Si": 0.0, "Hf": 0.05, "Sc": 0.0, "Ti": 0.0}, "lowest_empty_state_shares": {"O": 0.21, "Si": 0.0, "Hf": 0.06, "Sc": 0.01, "Ti": 0.72}, "threshold_shift_V": -0.742, "largest_force_left_eV_per_angstrom": 0.053, "dopants": {"Sc": {"effective_coordination_number": 4.35, "oxygen_bond_angstrom": 2.042, "share_of_its_oxygens_on_Si": 0.55, "share_of_its_oxygens_on_Hf": 0.64}, "Ti": {"effective_coordination_number": 4.42, "oxygen_bond_angstrom": 1.868, "share_of_its_oxygens_on_Si": 0.0, "share_of_its_oxygens_on_Hf": 1.0}}, "Si_O_Si_bridges": 40, "oxygens_on_one_Si": 16, "O_O_bonds": 0}, "structure_from_the_learned_potentials": {"cell_angstrom": [10.5, 10.5, 29.0], "elements": "O Si Si O O O Si O O O O Si O Si Si O Si Si O O O Si Si O O O O O O O O O Si O O O Si Si O O O Si O O O O Si O Si O Si O O O O Si O O Si Si O O Si Si O O Si O Si O O O Hf O O Hf O O Hf O O O Hf Hf Hf O O Hf O O Hf O O Hf O O O Hf O O O O O O Hf Hf O O O O O O O O O O O Hf Hf O O O O O O Hf Hf O O Hf O O Hf Hf Hf O O O O Hf O Hf Hf Hf O O O O O O O O O O Sc O O Sc Ti Sc Ti Sc Sc Sc O", "tags": "110111100111101011111011101101111001010000000011000001100111110010010000122122112221122122111222111111122111211212221221112122122211222221111221111111111111111111111", "positions_angstrom": [[1.458, 2.423, 9.505], [2.033, 8.35, 9.395], [0.545, 3.571, 8.856], [2.571, 3.801, 11.553], [10.495, 4.45, 10.096], [8.648, 4.566, 11.965], [4.796, 2.218, 14.271], [4.433, 6.752, 5.269], [5.133, 9.379, 5.765], [7.365, 9.658, 9.683], [4.839, 5.51, 9.491], [9.499, 5.472, 10.896], [7.993, 2.11, 12.69], [8.955, 9.348, 6.906], [5.473, 9.024, 12.673], [5.259, 4.156, 5.325], [10.369, 0.433, 11.937], [7.812, 0.619, 13.319], [0.515, 2.032, 12.005], [5.195, 0.586, 10.447], [5.626, 7.787, 11.552], [8.358, 6.497, 8.159], [3.758, 10.5, 10.853], [3.268, 6.627, 12.521], [3.172, 2.628, 14.091], [4.256, 7.725, 7.706], [8.843, 6.418, 9.737], [10.32, 6.411, 11.984], [6.817, 6.023, 8.083], [5.058, 0.742, 14.868], [5.306, 3.281, 15.36], [9.184, 10.383, 12.868], [6.28, 0.361, 9.296], [9.848, 2.943, 7.882], [9.446, 10.3, 8.12], [6.614, 10.124, 12.812], [4.066, 5.213, 5.703], [1.866, 2.477, 11.06], [5.896, 3.523, 7.735], [5.955, 1.586, 5.81], [10.474, 4.151, 5.592], [6.244, 3.152, 6.189], [1.408, 8.662, 7.943], [2.59, 8.597, 5.702], [10.284, 9.016, 5.98], [8.441, 7.936, 7.479], [4.906, 6.762, 12.644], [9.816, 0.409, 10.45], [6.064, 0.06, 6.423], [7.864, 3.404, 6.003], [1.165, 8.214, 6.41], [2.559, 4.74, 5.255], [1.379, 4.453, 7.759], [7.533, 1.445, 9.221], [2.854, 1.234, 11.327], [1.242, 4.994, 6.207], [0.971, 6.608, 6.238], [2.602, 6.812, 9.353], [0.15, 6.037, 13.544], [8.625, 0.215, 9.411], [3.972, 9.647, 12.263], [6.823, 4.077, 10.079], [9.262, 3.897, 6.667], [3.867, 6.323, 8.496], [3.156, 9.533, 9.726], [5.434, 0.229, 7.923], [4.122, 8.143, 6.108], [1.106, 8.342, 10.686], [6.134, 4.733, 8.797], [9.126, 5.378, 7.309], [7.634, 10.082, 6.266], [3.843, 5.244, 7.302], [5.533, 2.312, 19.402], [5.452, 7.746, 21.928], [5.45, 10.47, 21.734], [1.796, 5.128, 19.567], [8.951, 7.746, 21.926], [7.203, 5.26, 23.689], [8.8, 0.215, 19.466], [5.659, 1.585, 17.672], [8.954, 10.469, 21.735], [0.201, 2.819, 23.739], [8.951, 3.967, 23.316], [10.382, 7.64, 18.464], [5.496, 5.596, 19.565], [3.7, 5.26, 23.689], [8.949, 2.495, 21.926], [4.961, 4.838, 16.507], [3.7, 8.068, 23.741], [7.201, 2.818, 23.745], [9.374, 1.701, 16.171], [0.009, 1.24, 19.93], [3.126, 8.156, 16.532], [8.953, 9.216, 23.318], [0.202, 8.068, 23.741], [0.202, 0.011, 23.692], [3.833, 1.347, 20.099], [1.703, 9.839, 16.872], [5.295, 5.212, 12.812], [4.99, 6.58, 17.829], [7.258, 6.449, 20.103], [9.116, 6.01, 17.979], [0.22, 6.479, 20.122], [0.2, 5.261, 23.689], [1.952, 3.966, 23.316], [6.352, 0.356, 16.382], [2.065, 3.357, 18.579], [7.155, 1.219, 20.079], [7.201, 0.009, 23.692], [4.242, 8.575, 19.574], [8.23, 0.635, 17.512], [8.953, 5.22, 21.732], [3.353, 5.395, 15.265], [1.952, 10.469, 21.734], [5.452, 5.22, 21.733], [5.452, 2.495, 21.929], [4.781, 4.038, 18.399], [5.452, 3.967, 23.316], [7.201, 6.631, 22.216], [7.87, 0.614, 14.952], [6.97, 3.939, 19.597], [10.488, 3.949, 19.838], [1.952, 2.494, 21.927], [6.784, 5.349, 16.301], [3.701, 2.819, 23.742], [3.701, 1.38, 22.217], [3.106, 4.599, 13.32], [7.202, 8.068, 23.743], [1.95, 5.22, 21.733], [1.952, 9.216, 23.317], [8.519, 3.246, 15.16], [9.594, 3.257, 17.498], [0.2, 6.63, 22.215], [5.452, 9.216, 23.318], [0.2, 1.38, 22.216], [1.951, 7.746, 21.925], [3.701, 0.01, 23.693], [3.595, 5.982, 20.122], [1.046, 4.649, 13.557], [8.707, 4.977, 19.664], [5.969, 9.09, 17.021], [7.2, 1.38, 22.218], [3.701, 6.631, 22.215], [2.927, 9.972, 19.775], [9.454, 5.636, 14.523], [0.092, 1.849, 14.543], [3.398, 10.288, 17.857], [2.157, 10.205, 15.026], [5.196, 7.909, 13.857], [1.506, 6.136, 17.867], [8.963, 8.847, 19.096], [5.36, 2.495, 12.799], [1.295, 9.143, 18.959], [1.085, 7.248, 14.06], [6.7, 3.703, 11.962], [0.434, 8.24, 16.599], [1.145, 10.158, 12.518], [1.876, 8.262, 12.465], [4.496, 8.38, 17.751], [9.576, 3.358, 13.516], [0.486, 2.572, 18.633], [1.909, 6.781, 16.028], [8.627, 4.96, 16.257], [1.813, 1.118, 13.891], [0.558, 1.059, 17.237]]}, "structure_after_r2SCAN": {"cell_angstrom": [10.5, 10.5, 29.0], "elements": "O Si Si O O O Si O O O O Si O Si Si O Si Si O O O Si Si O O O O O O O O O Si O O O Si Si O O O Si O O O O Si O Si O Si O O O O Si O O Si Si O O Si Si O O Si O Si O O O Hf O O Hf O O Hf O O O Hf Hf Hf O O Hf O O Hf O O Hf O O O Hf O O O O O O Hf Hf O O O O O O O O O O O Hf Hf O O O O O O Hf Hf O O Hf O O Hf Hf Hf O O O O Hf O Hf Hf Hf O O O O O O O O O O Sc O O Sc Ti Sc Ti Sc Sc Sc O", "tags": "110111100111101011111011101101111001010000000011000001100111110010010000122122112221122122111222111111122111211212221221112122122211222221111221111111111111111111111", "positions_angstrom": [[1.444, 2.431, 9.531], [2.036, 8.357, 9.397], [0.545, 3.571, 8.856], [2.528, 3.799, 11.616], [10.485, 4.461, 10.092], [8.618, 4.586, 11.962], [4.71, 2.293, 14.355], [4.433, 6.752, 5.269], [5.133, 9.379, 5.765], [7.347, 9.635, 9.666], [4.839, 5.515, 9.487], [9.486, 5.48, 10.898], [7.918, 2.157, 12.761], [8.955, 9.348, 6.906], [5.442, 9.057, 12.724], [5.259, 4.156, 5.325], [10.324, 0.442, 11.982], [7.758, 0.67, 13.401], [0.479, 2.03, 12.027], [5.187, 0.593, 10.453], [5.615, 7.824, 11.604], [8.358, 6.497, 8.159], [3.746, 10.507, 10.866], [3.235, 6.67, 12.548], [3.08, 2.672, 14.154], [4.256, 7.725, 7.706], [8.837, 6.428, 9.736], [10.287, 6.434, 11.993], [6.817, 6.023, 8.083], [4.987, 0.822, 14.942], [5.162, 3.375, 15.451], [9.134, 10.45, 12.937], [6.272, 0.353, 9.303], [9.848, 2.943, 7.882], [9.446, 10.3, 8.12], [6.569, 10.17, 12.875], [4.066, 5.213, 5.703], [1.835, 2.477, 11.096], [5.896, 3.523, 7.735], [5.955, 1.586, 5.81], [10.474, 4.151, 5.592], [6.244, 3.152, 6.189], [1.408, 8.662, 7.943], [2.59, 8.597, 5.702], [10.284, 9.016, 5.98], [8.441, 7.936, 7.479], [4.872, 6.804, 12.686], [9.78, 0.357, 10.492], [6.064, 0.06, 6.423], [7.864, 3.404, 6.003], [1.165, 8.214, 6.41], [2.559, 4.74, 5.255], [1.379, 4.453, 7.759], [7.532, 1.43, 9.235], [2.824, 1.228, 11.322], [1.242, 4.994, 6.207], [0.971, 6.608, 6.238], [2.603, 6.818, 9.352], [0.099, 6.089, 13.564], [8.615, 0.189, 9.419], [3.949, 9.673, 12.284], [6.8, 4.073, 10.089], [9.262, 3.897, 6.667], [3.867, 6.323, 8.496], [3.169, 9.526, 9.734], [5.434, 0.229, 7.923], [4.122, 8.143, 6.108], [1.101, 8.364, 10.684], [6.134, 4.733, 8.797], [9.126, 5.378, 7.309], [7.634, 10.082, 6.266], [3.843, 5.244, 7.302], [5.286, 2.423, 19.472], [5.173, 7.877, 22.032], [5.172, 10.601, 21.838], [1.525, 5.262, 19.677], [8.673, 7.877, 22.03], [6.925, 5.391, 23.793], [8.545, 0.335, 19.592], [5.438, 1.651, 17.765], [8.675, 10.6, 21.838], [-0.078, 2.95, 23.843], [8.673, 4.098, 23.42], [10.148, 7.756, 18.513], [5.234, 5.711, 19.659], [3.422, 5.392, 23.793], [8.671, 2.626, 22.03], [4.826, 4.97, 16.558], [3.422, 8.2, 23.845], [6.922, 2.949, 23.848], [9.255, 1.813, 16.245], [-0.262, 1.364, 20.024], [2.94, 8.24, 16.658], [8.674, 9.347, 23.422], [-0.076, 8.199, 23.844], [-0.076, 0.142, 23.795], [3.59, 1.462, 20.192], [1.518, 9.925, 16.971], [5.265, 5.26, 12.86], [4.812, 6.689, 17.909], [6.981, 6.589, 20.199], [8.883, 6.125, 18.045], [-0.067, 6.613, 20.205], [-0.078, 5.392, 23.793], [1.674, 4.097, 23.419], [6.24, 0.46, 16.496], [1.854, 3.475, 18.763], [6.89, 1.34, 20.177], [6.923, 0.14, 23.795], [4.022, 8.667, 19.682], [8.055, 0.821, 17.615], [8.675, 5.351, 21.835], [3.223, 5.492, 15.316], [1.674, 10.6, 21.838], [5.174, 5.351, 21.837], [5.174, 2.626, 22.032], [4.599, 4.157, 18.445], [5.174, 4.098, 23.42], [6.922, 6.762, 22.319], [7.787, 0.677, 15.033], [6.751, 4.068, 19.684], [10.21, 4.075, 19.908], [1.674, 2.626, 22.03], [6.635, 5.499, 16.27], [3.423, 2.95, 23.846], [3.423, 1.511, 22.321], [3.051, 4.634, 13.377], [6.924, 8.199, 23.847], [1.672, 5.351, 21.836], [1.673, 9.347, 23.42], [8.394, 3.353, 15.2], [9.488, 3.392, 17.506], [-0.078, 6.761, 22.319], [5.174, 9.348, 23.422], [-0.078, 1.511, 22.32], [1.673, 7.878, 22.028], [3.423, 0.141, 23.796], [3.329, 6.091, 20.204], [0.997, 4.705, 13.582], [8.446, 5.153, 19.769], [5.804, 9.216, 17.149], [6.922, 1.512, 22.321], [3.422, 6.762, 22.319], [2.713, 10.077, 19.877], [9.41, 5.702, 14.557], [-0.021, 1.944, 14.605], [3.198, 10.39, 17.977], [2.036, 10.299, 15.144], [5.143, 7.95, 13.904], [1.273, 6.225, 17.945], [8.749, 8.986, 19.142], [5.274, 2.595, 12.883], [1.094, 9.224, 19.041], [1.023, 7.309, 14.084], [6.647, 3.74, 11.992], [0.249, 8.331, 16.65], [1.093, 10.17, 12.59], [1.832, 8.281, 12.477], [4.314, 8.502, 17.865], [9.482, 3.432, 13.585], [0.268, 2.699, 18.744], [1.732, 6.864, 16.114], [8.485, 5.083, 16.288], [1.703, 1.18, 13.978], [0.391, 1.149, 17.332]]}, "run_times": ["melt and quench of 2 cells with the learned potential PET-MAD, 64 runs (165 atoms): 2,443 to 5,454 s each on 4 vCPUs (AMD EPYC, Intel Xeon).", "r²SCAN relaxation, 128 runs (165 atoms): 82 to 1,142 s each on 16 vCPUs (AMD EPYC, Intel Xeon).", "HSE06 single point, 4 runs (165 atoms): 401 to 666 s each on 16 vCPUs (AMD EPYC)."]}